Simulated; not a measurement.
{"formula": "NaAlNpO5", "space_group": "C2/c", "property": "refractive index and optical absorption", "method": {"name": "r²SCAN by independent particles, moved to HSE06's gap, without excitons, local fields, phonons or spin–orbit coupling", "program": "dft", "known_error": "We have no test on magnets, and in our tests on 54 other crystals with direct gaps over 1.2 eV, it missed the refractive index measured below the gap by 3% on average."}, "notes": ["In a magnet one shift for all transitions is crude, and those within an ion's own shell, which colour many such crystals, are missing. With Np, spin–orbit coupling could lower the edge by anything from almost nothing to about 1.2 eV, and no value from this spectrum is corrected for that. If p, d or f levels of Np form a band edge, spin–orbit coupling mixes them, which can brighten a weak or forbidden transition, though not one that parity forbids, and can shrink the spread between polarisations. r²SCAN misplaces the f levels of Np, so the transitions from or to them are unreliable.", "Spin–orbit coupling, which is left out, splits a partly filled f shell, and may change the gap and this spectrum markedly.", "The onsets share the error of HSE06's gap. We have no test on such magnets, and in our tests on four magnetic dioxides of actinides HSE06 missed the measured gap by 0.3 eV on average.", "The remaining notes are on the crystal's structure and ground state.", "A partly filled 5f shell has several states in r²SCAN, and a calculation can end in one that is up to 0.1 eV per atom above the lowest, with another gap and another ranking of the magnetic orders.", "The ground state's moments on neptunium are the spins alone, without the orbital moments that spin–orbit coupling brings. The real moments on neptunium, and their order, may be quite different, or they may vanish.", "r²SCAN puts the filled 5f levels of neptunium too high and the empty ones too low, so the real gap may be much wider than r²SCAN's, as it was by 1.5 to 2 eV in our tests of three dioxides.", "With spin–orbit coupling a gap in r²SCAN is usually too narrow, so it needn't be nearer the real one than the gap without.", "r²SCAN can choose the wrong magnetic order, or give one to a crystal that really has none."], "structure": {"cell": {"a": 6.932, "b": 9.118, "c": 7.781, "beta": 115.42}, "sites": [["Na", "4e", 0, 0.3372, 0.25], ["Al", "4e", 0, 0.687, 0.25], ["Np", "4a", 0, 0, 0], ["O", "4e", 0, 0.0835, 0.25], ["O", "8f", 0.1058, 0.2004, 0.6266], ["O", "8f", 0.1914, 0.4343, 0.9091]], "relaxed_in": "r²SCAN", "starting_structure": "a calculated one from the Alexandria database"}, "values": {"refractive_index_at_long_wavelengths": 1.92, "electronic_permittivity": 3.69, "refractive_index_at_589_nm": 1.97, "refractive_index_at_589_nm_by_polarisation": {"along b": 1.95, "at 10° from a": 1.96, "nearly perpendicular to the ab plane": 2.02}, "birefringence_at_long_wavelengths": 0.055, "birefringence_at_589_nm": 0.07, "abbe_number": 24, "onset_of_direct_absorption_at_1_per_μm_eV": 4.43, "onset_above_band_gap_eV": 0.69, "onset_of_direct_absorption_at_10_per_μm_eV": 4.61, "direct_absorption_at_589_nm_per_μm": 0, "efficiency_of_an_ideal_solar_cell_0.5_μm_thick_by_direct_absorption_percent": 0.0}, "ground_state": {"method": "r²SCAN", "program": "dft", "energy_above_hull_meV_per_atom": 76, "magnetic_order": "antiferromagnetic"}, "notes_on_the_results": {"notes": ["Every transition is moved up by 1.84 eV, which makes the least direct gap 3.80 eV, as in HSE06. The band gap in HSE06 is 3.74 eV, and without phonons nothing is absorbed between the two.", "The transition across r²SCAN's least direct gap is forbidden or nearly so: its Kane energy 2|p|²/m is under 0.01 eV. No transition at that point up to 3.0 eV higher has a mean Kane energy of 1 eV.", "Direct absorption that is under 1 per μm, but can still matter in a thick piece, begins at the least direct gap of 3.80 eV.", "Some polarisation reaches 1 per μm at 4.39 eV, and at 4.51 eV all of them do, a spread of 0.12 eV. The first polarisation lies along b and the last at 38° from c, 90° apart.", "Up to 11 eV, the mean ε₂, smoothed by 0.1 eV, has peaks of 3.5 at 5.0 eV and 4.1 at 7.9 eV."]}, "run_times": {"this_property": ["HSE06 single point with band energies (32 atoms, 3×3×3 k-mesh, bands at 8 k-points, spin-polarised): 26 min on 16 vCPUs (Intel Xeon).", "HSE06 single point with band energies (32 atoms, 3×3×3 k-mesh, bands at 8 k-points, spin-polarised): 9.7 min on 32 vCPUs (Intel Xeon).", "PBEsol+U single point, 2 runs (32 atoms, 6 k-points, spin-polarised): 25 to 35 s each on 4 vCPUs (Intel Xeon).", "PBEsol+U search for the lowest filling of the orbitals (32 atoms, 6 k-points, spin-polarised, light settings): 32 s on 4 vCPUs (Intel Xeon).", "r²SCAN single point with independent-particle optics, 2 runs (32 atoms, 90 k-points, spin-polarised): 27 s (1 k-point for the optics, 94 empty bands) and 33 min (144 empty bands, k·p interpolation between the k-points) on 16 vCPUs.", "Together these used 21 vCPU-hours."]}}